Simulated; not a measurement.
{"formula": "Ba2SrPt9", "space_group": "R-3m", "property": "electric field gradients and quadrupole couplings", "method": {"name": "r²SCAN", "program": "dft", "known_error": "These runs use's own PAW data, which differ from the ground state's."}, "notes": ["The gradients are for atoms at rest. Vzz is the tensor's principal value of largest size. A coupling is the size of eQVzz/h, for the isotope's tabulated quadrupole moment Q (Stone, IAEA, INDC(NDS)-0833, 2021). A site's number counts its element's sites in the structure's order.", "Spin–orbit coupling is left out, which can move the gradients at and beside Pt. In our tests it moved some heavy elements' by next to nothing, and Bi's in Bi₂Se₃ by over half."], "caution": "Some of these results are doubtful; see the notes after them.", "values": {"sites": {"Ba": {"Vzz_1e21_V_per_m2": -0.95, "asymmetry": 0.0, "isotope": "137Ba", "quadrupole_coupling_size_MHz": 5.45, "highest_NQR_line_MHz": 2.72}, "Sr": {"Vzz_1e21_V_per_m2": 8.61, "asymmetry": 0.0, "isotope": "87Sr", "quadrupole_coupling_size_MHz": 63.5, "highest_NQR_line_MHz": 10.6}, "Pt1": {"Vzz_1e21_V_per_m2": -28.5, "asymmetry": 0.0, "Vzz_axis": "along c"}, "Pt2": {"Vzz_1e21_V_per_m2": -11.0, "asymmetry": 0.0, "Vzz_axis": "along c"}, "Pt3": {"Vzz_1e21_V_per_m2": -18.7, "asymmetry": 0.46, "Vzz_axis": "at 39° to its shortest bond (to Pt)"}}}, "structure": {"cell": {"a": 5.55, "c": 27.014}, "sites": [["Ba", "6c", 0, 0, 0.1407], ["Sr", "3a", 0, 0, 0], ["Pt", "3b", 0, 0, 0.5], ["Pt", "6c", 0, 0, 0.332], ["Pt", "18h", 0.1663, 0.8337, 0.253]], "relaxed_in": "r²SCAN", "starting_structure": "a calculated one from the Alexandria database"}, "ground_state": {"method": "r²SCAN", "program": "dft", "energy_above_hull_meV_per_atom": 26, "magnetic_order": "none"}, "notes_on_the_results": {"notes": ["By Löwdin's projections in the DFT code, Pt1's d orbitals hold 9.02 electrons, and dxy + dx²−y² − (dxz + dyz)/2 − dz² is +0.19, with z along the axis of Vzz; Pt2's d orbitals hold 9.02 electrons, and dxy + dx²−y² − (dxz + dyz)/2 − dz² is +0.28, with z along the axis of Vzz; Pt3's d orbitals hold 8.99 electrons, and dxy + dx²−y² − (dxz + dyz)/2 − dz² is +0.20, with z along the axis of Vzz. These counts move charge from anions to cations, so they compare only between sites with like neighbours, and to about 0.03 electron. A positive imbalance makes Vzz more positive, but uneven p orbitals, which aren't counted, often outweigh it.", "The gradient at Pt1, Pt2 and Pt3 is what is left of large parts that cancel.", "At Ba and Sr, a coarser mesh of k-points may change the gradient by up to a quarter, or by 0.04 × 10²¹ V/m² where it is small.", "We haven't compared a gradient at Pt1, Pt2 and Pt3 with measurement, so the known error doesn't cover it."]}, "run_times": {"this_property": ["r²SCAN single point with electric field gradients (12 atoms, 864 k-points): 2.4 min on 4 vCPUs (Intel Xeon).", "r²SCAN single point with electric field gradients on a coarser k-mesh as a check (12 atoms, 392 k-points): 47 s on 4 vCPUs (Intel Xeon).", "r²SCAN single point (12 atoms, 392 k-points): 55 s on 4 vCPUs (Intel Xeon).", "Together these used 16 vCPU-minutes."]}}